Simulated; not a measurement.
{"formula": "Na2Mg2US6", "space_group": "C2/m", "property": "band gap", "method": {"name": "HSE06, without phonons or spin–orbit coupling, but for the values that name the coupling", "program": "dft", "known_error": "In our three tests on gaps that end in an empty f level, HSE06 without spin–orbit coupling lay 0 to 1.1 eV above the measured optical gap."}, "notes": ["The change that spin–orbit coupling makes to the gap is from HSE06 made self-consistent with it.", "Coordinates of k are in the reciprocal axes of the conventional cell."], "values": {"band_gap_eV": 2.27, "gap_type": "indirect", "valence_top_at": "zone-boundary point k = (0, 1, 0)", "conduction_bottom_at": "zone-boundary point k = (0.5, 0.5, −0.5)", "least_direct_gap_eV": 2.3, "least_direct_gap_at": "zone-boundary point k = (0, 1, 0)", "band_gap_with_spin_orbit_eV": 2.09, "gap_type_with_spin_orbit": "indirect, but nearly direct", "least_direct_gap_with_spin_orbit_eV": 2.12}, "structure": {"cell": {"a": 6.503, "b": 11.194, "c": 7.041, "beta": 108.09}, "sites": [["Na", "4g", 0, 0.169, 0], ["Mg", "4h", 0, 0.3323, 0.5], ["U", "2c", 0, 0, 0.5], ["S", "4i", 0.2538, 0, 0.2865], ["S", "8j", 0.2353, 0.1638, 0.7165]], "relaxed_in": "r²SCAN", "starting_structure": "a calculated one from the Alexandria database"}, "ground_state": {"method": "r²SCAN", "program": "dft", "energy_above_hull_meV_per_atom": 56, "band_gap_eV": 1.09, "band_gap_with_spin_orbit_eV": 0.97, "magnetic_order": "none"}, "run_times": {"this_property": ["HSE06 single point with band energies, 2 runs (11 atoms): 64 s (3×3×3 k-mesh, bands at 3 k-points) and 4.2 min (63 k-points, bands at 5 k-points) on 16 vCPUs (Intel Xeon).", "HSE06+SOC single point with band energies (11 atoms, 3×3×3 k-mesh, bands at 3 k-points): 6.8 min on 16 vCPUs (Intel Xeon).", "Together these used 3.2 vCPU-hours."]}}